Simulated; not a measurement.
{"formula": "GeTeSe", "space_group": "P1", "property": "piezoelectric response", "method": {"name": "r²SCAN+rVV10, from the Berry phases and stresses of strained cells, the Born charges and the vibrations at Γ, at 0 K, with the response to a field in r²SCAN", "program": "our DFT code", "known_error": "In our tests of r²SCAN on three crystals like wurtzite, d₃₃ was 2 to 20% from the measured one, and a soft crystal's coefficients, or those whose electrons' and atoms' parts largely cancel, can be much further off."}, "notes": ["The coefficients are the independent ones of one domain, in Voigt's notation, with x along a and y in the plane of a and b. e is for a held strain, and d for a free crystal. Both change sign in the inverted crystal.", "The values leave out spin–orbit coupling."], "caution": "Some of these results are doubtful; see the notes after them.", "values": {"largest_longitudinal_e_C_per_m2": 0.23, "largest_longitudinal_d_pC_per_N": null, "largest_shear_d_pC_per_N": null, "size_of_hydrostatic_d_pC_per_N": null, "largest_longitudinal_g_mV_m_per_N": null, "largest_thickness_coupling_k2_percent": 0.9, "largest_shear_thickness_coupling_k2_percent": null, "largest_clamped_film_e31f_C_per_m2": 0.48, "largest_harvesting_figure_GPa": 1.6, "e_C_per_m2": {"e11": -0.07, "e12": -0.01, "e13": -0.07, "e14": 0.03, "e15": -0.2, "e16": 0.1, "e21": 0.21, "e22": 0.04, "e23": 0.03, "e24": 0.08, "e25": -0.19, "e26": 0.06, "e31": 0.03, "e32": -0.09, "e33": 0.03, "e34": -0.12, "e35": -0.06, "e36": 0.01}, "d_pC_per_N": null}, "structure": {"cell": {"a": 3.849, "b": 6.477, "c": 7.692, "alpha": 97.2, "beta": 102.47, "gamma": 90.5}, "sites": [["Ge", "1a", 0, 0, 0], ["Ge", "1a", 0.1528, 0.5751, 0.292], ["Te", "1a", 0.0392, 0.1877, 0.3216], ["Te", "1a", 0.4128, 0.1046, 0.8005], ["Se", "1a", 0.02, 0.6314, 0.9882], ["Se", "1a", 0.7349, 0.7234, 0.4626]], "relaxed_in": "r²SCAN+rVV10", "starting_structure": "a calculated one from the Alexandria database"}, "ground_state": {"method": "r²SCAN+rVV10", "program": "our DFT code", "energy_above_hull_meV_per_atom": 72, "magnetic_order": "none"}, "repeats": [{"of": "piezoelectricity", "report": ["Where the record gives no value, any figure that this repeat has for it isn't a value either.", "Piezoelectricity: no result. In r²SCAN+rVV10 the least direct gap is only 0.61 eV, and under 1 eV VASP's response needs more k-points than we give it time for."]}], "notes_on_the_results": {"notes": ["Elastic constants, with the atoms free and no field: C₁₁ = 90.0, C₁₂ = 9.1, C₁₃ = 8.4, C₂₂ = 54.4, C₂₃ = 8.5, C₃₃ = 28.3, C₄₄ = 3.8, C₅₅ = 6.3 and C₆₆ = 9.8 GPa, among others.", "The longitudinal e is largest in size along (x, y, z) = (0.85, −0.11, 0.52), at −0.23 C/m². Of that, −0.01 comes from the electrons with the atoms held, and −0.22 from the atoms' shifts, to which the vibration at 202 cm⁻¹ (63% Ge and 32% Te, by kinetic energy) gives −0.36.", "A plate's most nearly longitudinal thickness vibration has a coupling k² of up to 0.9%, with the plate's normal along (x, y, z) = (−0.57, −0.61, 0.55). Along it, the static permittivity with the cell held is 13.8, and the stiffness against stretching is 27 GPa. A shear thickness vibration's k² is too unsure to count as a result, since a small error in the forces would change it by more than a quarter.", "In a film that its substrate holds in the plane, the transverse coefficient e₃₁,f, which is the charge on its faces for a stretch in the plane, is up to 0.48 C/m² in size, with the film's normal along (x, y, z) = (0.73, 0.64, −0.23). With that normal, e₃₁,f is −0.48 C/m² for a stretch along (x, y, z) = (0.59, −0.43, 0.68), against −0.01 for one across that. Of the −0.48, −0.16 comes from the electrons with the atoms held, and −0.32 from the atoms' shifts, to which the vibration at 202 cm⁻¹ (63% Ge and 32% Te, by kinetic energy) gives −0.58. The harvesting figure e₃₁,f²/ε is up to 1.6 GPa, with the normal along (x, y, z) = (0.74, 0.61, −0.27), where e₃₁,f is 0.47 C/m² in size and the film's relative permittivity is 16.0.", "The strain coefficients d are too unsure to count one by one, since together they would change by more than a quarter with C₁₁, C₂₂, … C₆₆ each 1 GPa stiffer and the vibrations stiffer by their likely error. Most of that change comes from the elastic constants. So stiffened, the largest longitudinal d would be 17.7 pC/N, a plate's largest voltage coefficient g would be 138 mV m/N and the largest shear coefficient would be 47.7 pC/N. The hydrostatic coefficient is too unsure to count as a result, since a small error in the forces would change it by more than a quarter.", "Those oversensitive figures came out as follows: the shear k² 9.2%, the largest longitudinal d 25.5 pC/N, a plate's largest g 200.4 mV m/N, the largest shear coefficient 67.8 pC/N and the hydrostatic coefficient 7.8 pC/N.", "The remaining notes are on the crystal's structure and ground state.", "In r²SCAN+rVV10, a gap as narrow as this crystal's is often half the real one, or less."]}, "run_times": {"this_property": ["Our DFT code, r²SCAN+rVV10 finite-difference Γ-point phonons with their ground state (6 atoms, 224 k-points): 4.8 min on 16 vCPUs (Intel Xeon).", "Our DFT code, r²SCAN DFPT permittivity and Born charges with their ground state (6 atoms, 224 k-points, further k-points of its own for the field's response): 3.2 min on 16 vCPUs (Intel Xeon).", "Our DFT code, r²SCAN+rVV10 single point with Berry-phase polarisation, 13 runs (6 atoms, 504 k-points): 18 to 46 s each on 16 vCPUs, summing to 6.1 min.", "Together these used 3.8 vCPU-hours."]}}